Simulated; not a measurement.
{"formula": "Fe7O8", "space_group": "P-1", "property": "orbital make-up of the electronic states", "method": {"name": "r²SCAN+U (U = 2.5 eV on Fe), with Löwdin's projections of the states", "program": "our DFT code", "known_error": "In our tests on eleven compounds of Cr to Ni, VASP's U, which acts on other orbitals than our DFT code's, gave the d states 1 to 9 points more of the valence edge, in one made the lowest empty state another band's, and moved the d states' centre up by up to 0.4 eV and the anion's p down by up to 0.6 in the five where those were compared, while another choice of orbitals often changes a share by 10 to 60% of itself."}, "notes": ["Our DFT code projects the states on free atoms' orbitals, made orthogonal by Löwdin's method, and our own script averages over energy, so counts and shares are approximate.", "A shell's centre is the mean energy of the middle 80% of its filled states, over all its element's atoms, and its marks are the means around their 10% and 90% points. Its count includes its share of the bonds, so a formally empty shell has one too.", "What a shell has below the lowest energy that is counted, as in the 2s bands of N, O and F, is left out, so its count can be short.", "Energies are from the valence-band top, and states are counted down to −12 eV. A shell may have gaps between its marks, so its centre is a mean and needn't be a level. Weight in a distant band can pull a mark far out, and the centre too.", "The U lowers the filled states of the shell that it acts on and raises the empty ones, so these figures depend on its size.", "The shares of the highest filled and the lowest empty state are means over any states that are degenerate with them. Those within 0.3 eV can differ, since a flatter band nearby can outweigh that state.", "The rest of the states lies in shells that aren't named, such as most elements' outer s, or in no orbital, as between the atoms. Most metals' empty p shells aren't projected on, so their neighbours' counts and shares take in part of that weight.", "The remaining notes are on the crystal's structure and ground state.", "In our tests on oxides, the gap in r²SCAN with a U missed measured ones by 0.5 eV on average, and was about as often too wide as too narrow.", "r²SCAN+U can choose the wrong magnetic order, or give one to a crystal that really has none."], "caution": "The crystal's structure or ground state is in some doubt; see the notes after the results.", "values": {"filled_shells": {"Fe 3d": {"electrons_per_atom": 6.0, "centre_eV": -4.52, "lower_mark_eV": -7.9, "upper_mark_eV": -0.9}, "O 2p": {"electrons_per_atom": 5.2, "centre_eV": -4.31, "lower_mark_eV": -6.9, "upper_mark_eV": -1.7}}, "shares_within_0.3_eV_of_the_valence_band_top_percent": {"Fe 3d": 88, "O 2p": 11, "the rest": 1}, "shares_within_0.3_eV_of_the_conduction_band_bottom_percent": {"Fe 3d": 91, "O 2p": 7, "the rest": 1}, "shares_of_the_highest_filled_state_percent": {"Fe 3d": 84, "O 2p": 16, "the rest": 1}, "shares_of_the_lowest_empty_state_percent": {"Fe 3d": 93, "O 2p": 5, "the rest": 2}, "other_spins_edge_below_the_valence_band_top_eV": 0.09, "other_spins_edge_above_the_conduction_band_bottom_eV": 0.41, "top_and_bottom_have_opposite_spins": false}, "structure": {"cell": {"a": 6.045, "b": 6.045, "c": 10.505, "alpha": 74.01, "beta": 73.46, "gamma": 60.71}, "sites": [["Fe", "1a", 0, 0, 0], ["Fe", "1b", 0, 0, 0.5], ["Fe", "1c", 0, 0.5, 0], ["Fe", "1d", 0.5, 0, 0], ["Fe", "1e", 0.5, 0.5, 0], ["Fe", "1f", 0.5, 0, 0.5], ["Fe", "1g", 0, 0.5, 0.5], ["Fe", "1h", 0.5, 0.5, 0.5], ["Fe", "2i", 0.2408, 0.2589, 0.2512], ["Fe", "2i", 0.251, 0.7552, 0.7514], ["Fe", "2i", 0.254, 0.752, 0.2505], ["O", "2i", 0.1161, 0.1486, 0.1183], ["O", "2i", 0.1229, 0.6558, 0.6218], ["O", "2i", 0.1305, 0.1276, 0.6073], ["O", "2i", 0.1417, 0.6378, 0.1151], ["O", "2i", 0.3516, 0.8814, 0.3812], ["O", "2i", 0.3666, 0.3745, 0.893], ["O", "2i", 0.3819, 0.3577, 0.3821], ["O", "2i", 0.3988, 0.8351, 0.8742]], "relaxed_in": "r²SCAN+U (U = 2.5 eV on Fe)", "starting_structure": "a calculated one from the Materials Project"}, "ground_state": {"method": "r²SCAN+U", "program": "our DFT code", "energy_above_hull_meV_per_atom": 69, "magnetic_order": "ferrimagnetic"}, "notes_on_the_results": {"notes": ["The remaining notes are on the crystal's structure and ground state.", "The lowest calculated mixture of competing phases rests on the fitted energy of Fe, with which that metal's compounds are usually off by 0.1 eV for each of its atoms, and seldom by over 0.3. Alloys and other metal-rich compounds of Fe are left out in r²SCAN+U, and one of them might lower the mixture.", "The electrons with a U may settle in several states, and this is the lowest that a search found in this cell."]}, "run_times": {"this_property": ["Our DFT code, r²SCAN+U single point with density of states (30 atoms, 108 k-points, 726-point k-mesh for the density of states, spin-polarised): 6.1 min on 16 vCPUs (AMD EPYC)."]}}